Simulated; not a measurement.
{"formula": "LaCrO3", "space_group": "Pnma", "property": "surface energy and band edges", "of": {"face": "(1 2 1)", "termination": "4 O, with O at 0.83 Å beneath it as cut"}, "method": {"name": "r²SCAN+U (U = 1 eV on Cr) on a slab, with HSE06 for the band edges that are marked so", "program": "dft", "known_error": "Magnets with a gap are untested, and on ten faces of other crystals ionisation energies were on average 0.8 eV too low in r²SCAN and 0.4 eV off in HSE06, and up to 1.7 and 1.1 too low. No slab in those tests had a U."}, "notes": ["The slab was started in the crystal's magnetic order, and no other was tried at the face.", "The band edges are the crystal's own, and leave out the face's states in the gap.", "The moments are sizes, for each element's outermost atoms, however deep those lie. Each is within a sphere whose radius is about 0.4 of its atom's shortest bond, so a change in that bond at the face changes the value by that alone.", "The cut breaks 16.3 La–O (2.45 to 2.96 Å) and 9.3 Cr–O (1.98 Å) bonds per nm², for the two new faces together.", "With a U, the d or f electrons at a face may have several states, and no other was sought.", "The slab is bare and stoichiometric. A learned potential (PET-OMat) chose its cut and starting positions, from which r²SCAN+U relaxed it, with its middle held. A reconstruction may have been missed.", "The remaining notes are on the crystal's structure and ground state.", "In our tests on oxides, the gap in r²SCAN with a U missed measured ones by 0.5 eV on average, and was about as often too wide as too narrow.", "r²SCAN+U can choose the wrong magnetic order, or give one to a crystal that really has none."], "caution": "Some of these results are doubtful; see the notes after them.", "values": {"surface_energy_J_per_m2": 1.5, "ionisation_energy_eV": 5.48, "electron_affinity_eV": 2.56, "ionisation_energy_hse06_eV": 6.35, "electron_affinity_hse06_eV": 1.95, "gap_at_face_eV": 2.2, "filled_surface_states_above_valence_top_eV": 0.22, "empty_surface_states_below_conduction_bottom_eV": 0.51, "tensile_surface_stress_averaged_over_directions_N_per_m": 1.1, "outer_atoms_move_out_from_slab_middle_A": {"O": -0.23}, "moment_within_spheres_of_topmost_atoms_μB": {"Cr": 2.27}, "their_moment_within_spheres_in_the_crystal_μB": {"Cr": 2.37}}, "structure": {"cell": {"a": 5.498, "b": 7.776, "c": 5.518}, "sites": [["La", "4c", 0.0242, 0.25, 0.4949], ["Cr", "4a", 0, 0, 0], ["O", "4c", 0.4902, 0.25, 0.5687], ["O", "8d", 0.222, 0.5366, 0.7223]], "relaxed_in": "r²SCAN+U (U = 1 eV on Cr)", "starting_structure": "a measured one from the Crystallography Open Database", "slab": {"atoms": 120, "thickness_A": 16.5, "surface_cell": {"a": 7.79, "b": 11.01, "gamma": 90.1}}}, "ground_state": {"method": "r²SCAN+U", "program": "dft", "energy_above_hull_meV_per_atom": 0, "magnetic_order": "antiferromagnetic"}, "notes_on_the_results": {"notes": ["The surface stress isn't converged with thickness: a thinner slab gives 0.6 N/m."]}, "run_times": {"this_property": ["The learned potential PET-OMat, first guess at the structure, which DFT may not use (20 atoms): 9 s on 4 vCPUs (Intel Xeon).", "The learned potential PET-OMat, screening and relaxations of candidate slabs, 3 runs (at most 96 atoms): from 86 s (1 face) to 4.2 min (12 faces) on 16 vCPUs, summing to 7.1 min.", "r²SCAN+U relaxation in a fixed cell, 6 runs (spin-polarised, cell with vacuum): from 41 s (40 atoms, 9 k-points, 5 steps) to 4.2 min (120 atoms, 6 k-points, 7 steps) on 16 vCPUs (AMD EPYC), summing to 10 min.", "r²SCAN+U single point, 11 runs (spin-polarised): from 14 s (20 atoms, 60 k-points) to 2.1 min (120 atoms, 6 k-points, cell with vacuum) on 16 vCPUs (AMD EPYC), summing to 8.9 min.", "r²SCAN+U single point (20 atoms, 54 k-points, spin-polarised): 42 s on 4 vCPUs (AMD EPYC).", "r²SCAN+U single point with band energies, 3 runs (spin-polarised, cell with vacuum): from 2.5 min (60 atoms, 12 k-points, bands at 22 k-points) to 5.7 min (120 atoms, 6 k-points, bands at 17 k-points) on 16 vCPUs (AMD EPYC), summing to 11 min.", "r²SCAN+U single point with band energies (20 atoms, 32 k-points, bands at 1 k-point, spin-polarised): 21 s on 4 vCPUs (AMD EPYC).", "HSE06 single point with band energies (20 atoms, 32 k-points, bands at 3 k-points, spin-polarised): 66 s on 16 vCPUs (AMD EPYC).", "HSE06 single point, 3 runs (spin-polarised, cell with vacuum): from 2.5 min (40 atoms, 6 k-points) to 6.8 min (80 atoms, 4 k-points) on 16 vCPUs (AMD EPYC), summing to 12 min.", "Together these used 13 vCPU-hours.", "These runs were for 3 cuts of its faces together."]}}